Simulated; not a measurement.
{"property": "hyperfine couplings of a paramagnetic defect, as ESR and ENDOR would see them", "host": "zinc-blende InP", "formula": "InP", "defect": "In on a site of P", "symbol": "In_P", "charge": 1, "spin_S": "3/2", "method": "Every coupling is calculated by DFT, and not measured, in the plane-wave PAW program VASP 6.6.1 (a patched build), with the tensors as in Szász, Hornos, Marsman and Gali (Phys. Rev. B 88, 075202). Each is under its method's name: the screened hybrid HSE06; DD-PBE0, an unscreened hybrid with a share of 1/ε∞ = 0.103 of exact exchange (with ε∞ from r²SCAN in our DFT code); the meta-GGA r²SCAN; or the GGA PBEsol. With less exact exchange a trapped carrier tends to spread further. The cell has 216 sites, on r²SCAN's lattice from our DFT code, with one mean-value k-point, a cutoff of 280 eV and the PAW files In and P_GW. The starting structure and the spin came from an earlier search over sites, shapes and spins, in r²SCAN and HSE06 in our DFT code. HSE06 relaxed it at that spin, aiming at forces under 0.05 eV/Å. Each method was then made self-consistent at that one structure and spin, from HSE06's orbitals. To show the one k-point's error, which is probably smaller in the hybrids, PBEsol was also run on a 2×2×2 Monkhorst–Pack mesh. It leaves out the frozen core's polarisation at In and P. No quadrupole coupling is given for In, as the field gradient there depends too much on the PAW file or on spin–orbit coupling. No zero-field splitting is given, since this method can't give one for spins on heavier atoms or on separate anions. The calculation is scalar-relativistic, with no spin–orbit coupling, and so has no g shift and no orbital term. It has no vibrations either. Nuclear spins, moments and abundances are from EasySpin's table, after Stone (IAEA INDC(NDS)-0658 and 0650).", "lab_check": "For nuclei other than transition-metal guests' own, the method passed its check against 73 measured couplings of 45 centres: HSE06's median error in a coupling's size was 7%, with 65 within 30%. DD-PBE0's was 7%, r²SCAN's 10% and PBEsol's 19%. HSE06's median error in 16 measured quadrupole couplings' sizes was 8%, and 58 of 71 centres had the point group of their source's model. Signs weren't checked, and many of the measured values were read from abstracts or from others' tables. Another 8 measured centres have no finished calculation.", "known_error": "In tests in HSE06 on a few centres, the largest coupling of the atom with the most spin changed by up to 7% in a cell twice as large (5 centres, in SiC, AlN, Si₃N₄ and HfO₂), by up to 3% with a higher cutoff and finer grids (9 centres), and by under 1% when relaxed further (10). In the first two of those tests, weaker couplings changed by up to 11% and 6%. All of those were at the Γ point. For five more centres in smaller cells of InGaZnO₄, In₂O₃ and ZnO, three of them at a mean-value point, the higher cutoff and finer grids changed none by over 4%. In narrower gaps the spin reaches further, and the errors are larger: for Se⁺ in Si, in PBEsol, 512 sites on a mesh changed the nearest Si's coupling by about 20%, and a weaker one by over a factor of two. Each PAW file was tested on a few small radicals or free ions, against all-electron X2C in PySCF in the same functional, with the coupling's operator by our own code. Each isotope below has VASP's error in a for the worst test with s-like spin, and for the worst with pure p or d spin, whose a comes from polarisation alone, where there was such a test. Those errors are percentages of the all-electron HSE06 value, and a positive one lies on the side away from zero. With p or d spin, much of r²SCAN's and PBEsol's difference from HSE06 in a is this error in the core's treatment, so b and the atoms' spins compare the functionals more fairly. The field gradients weren't tested in that way. Quadrupole couplings of B, Zn, Ga, Ge and In may be somewhat off. Searching 47 defects again, with three times the random moves, found a state that was over 0.1 eV lower at 5 of their 154 stable charges (3%), all in oxides.", "definitions": "Couplings are for H = S·A·I, with the state's whole spin S, and include the sign of the isotope's magnetic moment. The isotropic part a is the contact term. The axial part b is half of the dipolar principal value of largest size, so an axial tensor has a + 2b along its axis and a − b across it. At g = 2, 28.0 MHz splits a line by 1 mT. Vzz is the electric field gradient's principal value of largest size, and η is |Vxx − Vyy|/|Vzz|. In the methods other than HSE06, b and Vzz are from the principal values whose axes lie nearest to HSE06's. An atom's spin is the net spin, in electrons, of all the space that is nearer to it than to any other atom, so a vacancy's is shared among its neighbours. The parts by angular momentum are those within its PAW sphere, which misses much of a diffuse orbital and can take in some of a neighbour's. Places are in Å from the defect's middle. They and the axes are in the Cartesian frame of the primitive cell below. A small v is a vacancy.", "notes": ["Another state, with S = 1/2, was relaxed too, and in HSE06 lies 0.14 eV above this one."], "structure_in_HSE06": {"in_words": "One In lies on a 4-fold site of P, with 4 In at 2.84 to 2.85 Å.", "atoms_as_element_x_y_z_spin": ["In 0.00 0.00 0.00 0.93", "In 1.64 1.64 -1.64 0.22", "In -1.64 -1.64 -1.64 0.22", "In -1.64 1.64 1.64 0.22", "In 1.65 -1.65 1.65 0.22"]}, "spin_on_all_atoms_by_element": {"HSE06": {"In": 1.99, "P": 1.01}, "DD-PBE0": {"In": 1.92, "P": 1.08}, "r²SCAN": {"In": 1.89, "P": 1.11}, "PBEsol": {"In": 1.83, "P": 1.17}, "PBEsol on the mesh": {"In": 1.83, "P": 1.17}}, "isotopes": {"¹¹⁵In": {"I": "9/2", "γ/2π_MHz/T": 9.386, "Q_barn": 0.77, "natural_abundance_percent": 95.71, "tests_on_radicals": {"with s-like spin": {"all_electron_a_in_HSE06_MHz": 3007, "VASP's_error_percent": {"HSE06": -1, "r²SCAN": 1, "PBEsol": 4}}, "with pure p spin": {"all_electron_a_in_HSE06_MHz": -489, "VASP's_error_percent": {"HSE06": 8, "r²SCAN": 53, "PBEsol": 2}}, "VASP's_error_in_b_in_HSE06_percent": 2}}, "³¹P": {"I": "1/2", "γ/2π_MHz/T": 17.251, "natural_abundance_percent": 100.0, "tests_on_radicals": {"with s-like spin": {"all_electron_a_in_HSE06_MHz": 1159, "VASP's_error_percent": {"HSE06": 2, "r²SCAN": -4, "PBEsol": 3}}, "with pure p spin": {"all_electron_a_in_HSE06_MHz": 131, "VASP's_error_percent": {"HSE06": 14, "r²SCAN": -21, "PBEsol": 31}}, "VASP's_error_in_b_in_HSE06_percent": -1}}}, "about_the_shells": "No symmetry was imposed on the runs. The approximate point group has those of the crystal's operations that keep the nearby atoms within 0.07 Å (0.2 Å in a flexible network, if its bonds match), and the main spins and their couplings within 15%, in HSE06 or on a mesh if one was run. Spins and tensors are averaged over it, since the supercell and its k-point often have less symmetry than the defect. Where they split like nuclei by more than that, the group found is too low. A shell is the nuclei of one element that lie about as far from the defect's middle and whose principal values match within about 5% of the largest, by symmetry or by chance. Its values are their mean, and its place, neighbours and axis are those of one of them. Only the defect's own atoms, those with the most spin and the most strongly coupled are given, and none that lies nearly as close to the defect's image in the next cell. The values are for one frozen structure, whose spin can be gathered on fewer atoms than ESR finds. A real centre that hops or tunnels between like distortions shows their average, and one on another of the host's sites may differ.", "approximate_point_group": "Td", "shells": [{"nucleus": "¹¹⁵In", "count": 1, "role": "the defect's own and the one with the most spin in HSE06", "place_Å": "0.00 0.00 0.00", "neighbours": "4 In at 2.84 to 2.85 Å", "spin_on_each_atom": {"HSE06": 0.929, "DD-PBE0": 0.874, "r²SCAN": 0.886, "PBEsol": 0.797, "PBEsol on the mesh": 0.798}, "spin_in_its_sphere_in_HSE06": {"s": 0.008, "p": 0.851, "d": 0.03}, "isotropic_a_MHz": {"DD-PBE0": -193, "PBEsol": -93.5, "PBEsol on the mesh": -93.7}, "axial_b_MHz": {"HSE06": 0.0, "DD-PBE0": 0.0, "r²SCAN": 0.0, "PBEsol": 0.0, "PBEsol on the mesh": 0.0}, "principal_values_in_HSE06_MHz": [-233, -233, -233]}, {"nucleus": "¹¹⁵In", "count": 4, "place_Å": "1.64 1.64 -1.64", "from_the_nearest_atom_with_the_most_spin_Å": 2.84, "neighbours": "3 P at 2.54 Å and 1 In at 2.84 Å", "spin_on_each_atom": {"HSE06": 0.22, "DD-PBE0": 0.209, "r²SCAN": 0.205, "PBEsol": 0.196, "PBEsol on the mesh": 0.196}, "spin_in_its_sphere_in_HSE06": {"s": 0.019, "p": 0.17, "d": 0.027}, "isotropic_a_MHz": {"HSE06": 107, "DD-PBE0": 109, "r²SCAN": 103, "PBEsol": 120, "PBEsol on the mesh": 120}, "axial_b_MHz": {"HSE06": 34.6, "DD-PBE0": 32.8, "r²SCAN": 33.8, "PBEsol": 29.8, "PBEsol on the mesh": 29.8}, "principal_values_in_HSE06_MHz": [176, 72.2, 72.2], "axis_of_b_in_HSE06": "-0.58 -0.58 0.58"}, {"nucleus": "³¹P", "count": 12, "place_Å": "3.00 -0.01 -3.00", "from_the_nearest_atom_with_the_most_spin_Å": 4.24, "neighbours": "4 In at 2.54 to 2.56 Å", "spin_on_each_atom": {"HSE06": 0.063, "DD-PBE0": 0.065, "r²SCAN": 0.067, "PBEsol": 0.066, "PBEsol on the mesh": 0.066}, "spin_in_its_sphere_in_HSE06": {"s": 0.004, "p": 0.033, "d": 0.001}, "isotropic_a_MHz": {"HSE06": 20.3, "DD-PBE0": 19.5, "r²SCAN": 25.1, "PBEsol": 20.5, "PBEsol on the mesh": 20.4}, "axial_b_MHz": {"HSE06": 7.36, "DD-PBE0": 7.48, "r²SCAN": 7.65, "PBEsol": 7.29, "PBEsol on the mesh": 7.29}, "principal_values_in_HSE06_MHz": [35.0, 13.2, 12.7], "axis_of_b_in_HSE06": "-0.70 0.18 0.70"}, {"nucleus": "¹¹⁵In", "count": 12, "place_Å": "4.47 4.47 -1.49", "from_the_nearest_atom_with_the_most_spin_Å": 6.49, "neighbours": "4 P at 2.55 to 2.57 Å", "spin_on_each_atom": {"HSE06": 0.013, "DD-PBE0": 0.014, "r²SCAN": 0.013, "PBEsol": 0.015, "PBEsol on the mesh": 0.015}, "spin_in_its_sphere_in_HSE06": {"s": 0.003, "p": 0.01, "d": 0.004}, "isotropic_a_MHz": {"HSE06": 17.4, "DD-PBE0": 19.3, "r²SCAN": 18.7, "PBEsol": 22.5, "PBEsol on the mesh": 22.5}, "axial_b_MHz": {"HSE06": 2.4, "DD-PBE0": 2.44, "r²SCAN": 2.52, "PBEsol": 2.45, "PBEsol on the mesh": 2.46}, "principal_values_in_HSE06_MHz": [22.2, 15.2, 14.8], "axis_of_b_in_HSE06": "-0.51 -0.51 0.70"}, {"nucleus": "³¹P", "count": 12, "place_Å": "-5.92 0.01 -5.92", "from_the_nearest_atom_with_the_most_spin_Å": 8.38, "neighbours": "4 In at 2.55 to 2.56 Å", "spin_on_each_atom": {"HSE06": 0.015, "DD-PBE0": 0.016, "r²SCAN": 0.017, "PBEsol": 0.018, "PBEsol on the mesh": 0.018}, "spin_in_its_sphere_in_HSE06": {"s": 0.001, "p": 0.008}, "isotropic_a_MHz": {"HSE06": 6.6, "DD-PBE0": 6.8, "r²SCAN": 8.17, "PBEsol": 7.94, "PBEsol on the mesh": 7.89}, "axial_b_MHz": {"HSE06": 1.7, "DD-PBE0": 1.84, "r²SCAN": 1.9, "PBEsol": 1.99, "PBEsol on the mesh": 2.0}, "principal_values_in_HSE06_MHz": [10.0, 4.92, 4.87], "axis_of_b_in_HSE06": "0.66 -0.35 0.66"}], "agreement_between_methods": {"about": "Each is against HSE06. The overlap is 1 − Σ|s − s′|/Σ(|s| + |s′|) over all atoms, and is 1 where their spins are the same. The counts and the mean are over the shells above that have a principal value of 5 MHz or more in HSE06, and the mean is of the changes' sizes, in the principal value whose axis lies nearest to that of HSE06's largest.", "DD-PBE0": {"overlap_of_the_atoms'_spins": 0.97, "shells_with_the_same_sign_of_a": "5 of 5", "same_strongest_shell": true, "mean_change_in_the_largest_principal_value_percent": 7}, "r²SCAN": {"overlap_of_the_atoms'_spins": 0.96, "shells_with_the_same_sign_of_a": "5 of 5", "same_strongest_shell": true, "mean_change_in_the_largest_principal_value_percent": 12}, "PBEsol": {"overlap_of_the_atoms'_spins": 0.92, "shells_with_the_same_sign_of_a": "5 of 5", "same_strongest_shell": false, "mean_change_in_the_largest_principal_value_percent": 21}}, "host_crystal": {"space_group": "F-43m", "primitive_cell_Å": ["2.9534 -2.9534 0.0000", "-2.9534 0.0000 -2.9533", "2.9534 2.9534 0.0000"], "supercell_matrix": [[-3, -6, -3], [-3, 0, 3], [-3, 0, -3]], "nearest_image_Å": 17.7}, "run_times": ["a rough start in PBEsol or PBEsol+U, an HSE06 relaxation, and the couplings in HSE06 and then in the three other methods, and in PBEsol on a mesh, in VASP (216 atoms): 9,446 s on 32 vCPUs (Intel Xeon).", "a rough start in PBEsol or PBEsol+U and an HSE06 relaxation of the other state, in VASP (216 atoms): 4,543 s on 32 vCPUs (Intel Xeon)."]}